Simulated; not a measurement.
{"material": "amorphous Si₂₆As₁₄Te₄₈S₁₂", "nominal_atomic_percent": {"As": 14.0, "S": 12.0, "Si": 26.0, "Te": 48.0}, "how_its_cells_were_made": "A learned potential (a NEP) cooled 6 melts of about 100 atoms (starting temperature 1200 K) at 0.7 K/ps, under 0.3 GPa, and another, PET-MAD, annealed them. VASP, in r²SCAN+rVV10 without spin, then relaxed each glass's atoms and volume at 0 K. The melts were cooled under a load, which was chosen to bring six trial glasses near their measured densities. So fast a quench leaves more disorder than a real glass has, and the composition may really crystallise or unmix.", "cell": "Number 1 of 6. One cell's values scatter about the glass's.", "atoms_in_the_cell": {"As": 14, "S": 12, "Si": 26, "Te": 48}, "structure": {"method": "A learned potential's quench, last relaxed in r²SCAN+rVV10 by our DFT code.", "cubic_cell_side_angstrom": 15.035, "positions_angstrom": {"As": [[7.62, 13.74, 11.45], [14.73, 1.83, 6.18], [10.5, 8.14, 7.57], [0.29, 7.23, 0.28], [11.74, 14.62, 5.12], [2.56, 4.55, 1.81], [14.94, 6.18, 4.14], [8.32, 9.95, 12.68], [2.08, 1.4, 0.65], [10.47, 7.62, 14.44], [14.98, 2.5, 3.76], [12.19, 1.91, 1.75], [13.81, 9.19, 0.3], [2.53, 11.83, 11.64]], "S": [[5.39, 9.39, 10.88], [2.58, 5.72, 9.13], [6.12, 8.99, 7.51], [11.39, 7.76, 11.07], [5.27, 12.2, 9.27], [7.93, 11.23, 1.39], [13.89, 5.32, 10.74], [2.37, 10.01, 14.91], [2.26, 2.49, 9.12], [14.01, 8.17, 8.88], [11.61, 3.44, 4.89], [2.29, 8.33, 11.76]], "Si": [[1.46, 4.34, 3.97], [5.79, 14.46, 12.8], [4.73, 13.17, 7.44], [1.16, 11.67, 8.24], [1.06, 7.54, 2.53], [1.83, 4.18, 7.82], [14.19, 8.8, 6.84], [7.57, 11.54, 14.3], [10.49, 2.39, 3.4], [6.87, 10.33, 6.01], [8.17, 7.77, 13.67], [12.02, 8.87, 9.31], [0.09, 12.89, 0.69], [12.32, 1.74, 6.0], [13.28, 3.63, 11.92], [11.8, 5.78, 10.39], [1.5, 0.89, 2.94], [6.3, 10.32, 9.18], [5.93, 1.28, 9.65], [3.28, 9.84, 10.59], [12.39, 14.8, 2.84], [4.5, 1.28, 1.05], [7.9, 9.12, 1.87], [0.58, 10.56, 0.94], [3.49, 4.0, 10.04], [1.61, 10.04, 12.9]], "Te": [[7.05, 8.53, 4.2], [14.42, 11.3, 6.52], [5.86, 3.77, 9.16], [12.96, 13.42, 14.55], [14.13, 9.88, 12.82], [10.7, 10.16, 13.71], [4.99, 11.86, 5.29], [9.12, 13.42, 13.58], [8.15, 1.2, 10.87], [9.38, 0.32, 4.33], [10.91, 1.89, 8.06], [3.48, 6.9, 2.49], [6.04, 0.29, 7.3], [10.09, 7.89, 1.95], [12.1, 8.36, 5.52], [6.24, 1.45, 14.27], [6.34, 7.83, 0.36], [11.38, 12.8, 1.68], [10.35, 1.46, 14.95], [2.31, 13.86, 7.7], [1.18, 7.47, 6.05], [10.76, 5.56, 8.13], [14.42, 3.43, 14.15], [14.43, 4.19, 7.26], [4.09, 0.19, 11.05], [14.89, 13.88, 3.06], [5.06, 14.33, 2.47], [1.0, 9.95, 3.34], [10.79, 3.98, 11.87], [3.25, 4.09, 5.74], [7.61, 6.02, 11.94], [11.43, 14.26, 8.73], [3.47, 0.41, 4.41], [4.95, 3.5, 2.19], [12.03, 14.85, 11.35], [2.69, 9.69, 8.14], [14.22, 1.43, 11.0], [9.61, 4.07, 0.1], [13.49, 5.42, 0.77], [5.17, 12.32, 14.04], [8.56, 3.81, 2.67], [1.93, 14.09, 14.5], [12.02, 11.25, 9.99], [4.85, 6.4, 12.22], [8.8, 11.64, 6.96], [0.07, 11.9, 10.49], [3.54, 4.02, 12.55], [8.74, 10.67, 9.64]]}}, "density": {"method": "The volume that VASP's r²SCAN+rVV10 gave after the learned potential's quench.", "known_error": "It was about 4% under the measured density in 32 chalcogenide glasses and films.", "g_per_cm3": 4.05}, "thermal_conductivity": {"method": "Calculated by the harmonic theory of Allen and Feldman, in r²SCAN+rVV10 without spin, by our plane-wave PAW DFT code. That relaxed the cell's atoms again at its volume, to 0.003 eV/Å, and found its force constants by perturbation theory, at 300 eV and Γ. They were interpolated to 4×4×4 wavevectors, with the long-ranged forces of the Born charges. A mode's diffusivity sums its couplings to the others by the heat flux, and we gave that sum's delta function a Gaussian's standard deviation of 0.44 meV, which is four spacings of the lower half of the modes. The modes have Bose–Einstein statistics, and the structure is frozen at every temperature. Anharmonicity, the long free paths of sound waves, any electrons' heat and a film's interfaces are left out.", "known_error": "It usually reads low, and it failed its check on changes. For about 35 chalcogenide glasses and films at room temperature, it gave a median of about 0.75 of the measured value, and 0.6 to 1.15 for eight in ten. Most bulk selenides read about 0.7, as did Ge₂Sb₂Te₅, the best-measured film, while one laboratory's films and two Te-rich glasses mostly read high. It followed the changes among bulk Ge–Ga–Se glasses, but among like tellurides it did worse than assuming none. Other temperatures are unchecked, and many such glasses soften or crystallise below 600 K.", "at_300_k_w_per_m_k": 0.105, "along_x_y_and_z_at_300_k_w_per_m_k": [0.0842, 0.102, 0.13], "by_temperature_w_per_m_k": {"100 K": 0.0937, "150 K": 0.0994, "200 K": 0.102, "250 K": 0.104, "300 K": 0.105, "400 K": 0.107, "500 K": 0.107, "600 K": 0.108}}, "dielectric_response": {"method": "Perturbation theory in r²SCAN+rVV10 by our DFT code, on one shifted k-point, with the ions' part from the harmonic modes at Γ. One soft mode can dominate that part in a cell.", "known_error": "These weren't checked against measurements, and defect levels in a quenched cell's gap can inflate them. In 99 chalcogenide cells the electronic constant was a median 6% above that of a method in VASP, and the static one 9%. In this cell, the program warned that the k-points may be too few for this response.", "electronic_dielectric_constant": 7.74, "static_dielectric_constant": 9.81, "mean_born_charges_e": {"As": -0.27, "S": -1.77, "Si": 2.02, "Te": -0.57}}, "run_times": ["r²SCAN+rVV10 relaxation, perturbation theory with a field and Allen–Feldman sums in our DFT code (100 atoms): 859 s on 16 vCPUs (AMD EPYC)."]}